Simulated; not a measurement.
{"formula": "NiCo2PdTe6", "space_group": "R3", "property": "electric field gradients and quadrupole couplings", "method": {"name": "r²SCAN", "program": "our DFT code", "known_error": "In our tests on 74 crystals, none a known magnet or with a U, 83 quadrupole couplings lay typically 10% from the measured ones, but small ones can be far off, and in four salts with nearly degenerate d orbitals Fe's Mössbauer splittings were mostly 1.6 to 3 times too large."}, "notes": ["The gradients are for atoms at rest. Vzz is the tensor's principal value of largest size. A coupling is the size of eQVzz/h, for the isotope's tabulated quadrupole moment Q (Stone, IAEA, INDC(NDS)-0833, 2021). A site's number counts its element's sites in the structure's order.", "Spin–orbit coupling is left out, which can move the gradients at and beside Te. In our tests it moved some heavy elements' by next to nothing, and Bi's in Bi₂Se₃ by over half.", "The gradient at Pd is what is left of large parts that cancel. In our repeats of gradients over 0.3 × 10²¹ V/m² that passed our other checks, our DFT code's and VASP's sizes differed by over a quarter at 3 of 36 sites of Pd and 12 of 55 of Pt.", "The gradient at Ni is less sure than the known error says. In our repeats of gradients over 0.3 × 10²¹ V/m² that passed our other checks, our DFT code's and VASP's sizes differed by over a quarter at 17 of 48 sites of Ni and 12 of 44 of Ir, against 4% of all others.", "The gradients are those of the magnetic state, whose order, uneven filling of the orbitals or slight distortion can give a site a gradient or an asymmetry that the structure's symmetry forbids. Where it makes a site's atoms differ, the largest is given. An NQR line leaves out the hyperfine field of that order, which would split it.", "The remaining notes are on the crystal's structure and ground state.", "r²SCAN can give a metal moments that are too large, or that the real one lacks, and can choose the wrong order."], "caution": "Some of these results are doubtful; see the notes after them.", "structure": {"cell": {"a": 6.682, "c": 17.182}, "sites": [["Ni", "3a", 0, 0, 0], ["Co", "3a", 0, 0, 0.199], ["Co", "3a", 0, 0, 0.6956], ["Pd", "3a", 0, 0, 0.4979], ["Te", "9b", -0.0179, 0.3378, 0.935], ["Te", "9b", 0.0406, 0.6817, 0.7646]], "relaxed_in": "r²SCAN", "starting_structure": "a calculated one from the Alexandria database"}, "values": {"sites": {"Ni": {"Vzz_1e21_V_per_m2": 0.23, "asymmetry": 0.0, "isotope": "61Ni", "quadrupole_coupling_size_MHz": 0.906, "highest_NQR_line_MHz": 0.453}, "Co1": {"Vzz_1e21_V_per_m2": 0.83, "asymmetry": 0.0, "Vzz_axis": "along c", "isotope": "59Co", "quadrupole_coupling_size_MHz": 8.43, "highest_NQR_line_MHz": 1.81}, "Co2": {"Vzz_1e21_V_per_m2": -0.03}, "Pd": {"Vzz_1e21_V_per_m2": 0.98, "asymmetry": 0.0, "isotope": "105Pd", "quadrupole_coupling_size_MHz": 15.7, "highest_NQR_line_MHz": 4.7}, "Te1": {"Vzz_1e21_V_per_m2": -23.6, "asymmetry": 0.95}, "Te2": {"Vzz_1e21_V_per_m2": -19.5, "asymmetry": 0.97}}}, "ground_state": {"method": "r²SCAN", "program": "our DFT code", "energy_above_hull_meV_per_atom": 80, "magnetic_order": "ferromagnetic"}, "notes_on_the_results": {"notes": ["At Co2, a coarser mesh of k-points changes the gradient by 32%.", "By Löwdin's projections, Co1's d orbitals hold 7.94 electrons, and dxy + dx²−y² − (dxz + dyz)/2 − dz² is +0.01, with z along the axis of Vzz; Co2's d orbitals hold 7.95 electrons, and dxy + dx²−y² − (dxz + dyz)/2 − dz² is −0.04, with z along the axis of Vzz. These counts move charge from anions to cations, so they compare only between sites with like neighbours, and to about 0.03 electron. A positive imbalance makes Vzz more positive, but uneven p orbitals, which aren't counted, often outweigh it.", "At Ni, Pd, Te1 and Te2, a coarser mesh of k-points may change the gradient by up to a quarter, or by 0.04 × 10²¹ V/m² where it is small.", "At Co2 the asymmetry comes out as 0.00, with Vzz along c, and 59Co's coupling and highest NQR line as 0.319 and 0.068 MHz. Only Vzz is given as a value, and it shows only that the gradient is near zero, since in a metal so small a one may be mostly the k-mesh's noise.", "Where the asymmetry is near 1, Vzz's sign and axis say little."]}, "run_times": {"this_property": ["Our DFT code, r²SCAN single point with electric field gradients, 2 runs (10 atoms, spin-polarised): 3.4 min (10×10×10 k-mesh) and 6.5 min (12×12×12 k-mesh) on 16 vCPUs (AMD EPYC).", "Our DFT code, r²SCAN single point (10 atoms, 8×8×8 k-mesh, spin-polarised): 1.9 min on 16 vCPUs (AMD EPYC).", "Together these used 3.2 vCPU-hours."]}}